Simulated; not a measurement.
{"formula": "Li2YPaSe4", "space_group": "P2/m", "property": "altermagnetism and spin splitting", "method": {"name": "r²SCAN", "program": "dft", "known_error": "Its classing of a given order agreed with a second analysis for all 137 antiferromagnets in our tests, so it is as sure as the calculated order and structure."}, "notes": ["These values belong to the calculated collinear order, which may well not be the real one, and another order would have others.", "The values leave out spin–orbit coupling.", "The remaining notes are on the crystal's structure and ground state.", "Few compounds of Pa have been made, so a missing competing phase is likelier than usual.", "A partly filled 5f shell has several states in r²SCAN, and a calculation can end in one that is up to 0.1 eV per atom above the lowest, with another gap and another ranking of the magnetic orders.", "The moments on protactinium are the spins alone, without the orbital moment, which opposes the spin and is usually as large or larger. The real moments on protactinium, and their order, may be quite different, or they may vanish.", "r²SCAN puts the filled 5f levels of protactinium too high and the empty ones too low, which can close a gap.", "r²SCAN can give a metal moments that are too large, or that the real one lacks, and can choose the wrong order."], "caution": "The crystal's structure or ground state is in some doubt; see the notes after the results.", "values": {"is_altermagnet": false, "largest_spin_moment_within_a_sphere_μB": 1.29}, "structure": {"cell": {"a": 6.987, "b": 4.011, "c": 7.108, "beta": 109.69}, "sites": [["Li", "1a", 0, 0, 0], ["Li", "1f", 0, 0.5, 0.5], ["Y", "1e", 0.5, 0.5, 0], ["Pa", "1g", 0.5, 0, 0.5], ["Se", "2m", 0.245, 0, 0.7494], ["Se", "2n", 0.2399, 0.5, 0.2394]], "relaxed_in": "r²SCAN", "starting_structure": "a calculated one from the Alexandria database"}, "ground_state": {"method": "r²SCAN", "program": "dft", "energy_above_hull_meV_per_atom": 38, "magnetic_order": "antiferromagnetic"}, "notes_on_the_results": {"notes": ["In the calculated order, spins are parallel out to 4.01 Å, and opposed in half of the Pa–Pa pairs at 6.99 Å and in half at 7.11 Å. The real crystal's pattern can be another.", "It isn't an altermagnet, since a translation takes one spin's atoms to the other's, which makes the two spins' bands the same at every k-point. None of the orders that were searched is one.", "The remaining notes are on the crystal's structure and ground state.", "In its magnetic order, a distortion shifts atoms by up to 0.02 Å, which is averaged out in the structure that is given."]}}